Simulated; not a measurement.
{"material": "amorphous Si₉₀B₁₀ oxynitride with 68% N", "nominal_atomic_percent": {"B": 4.07, "N": 40.3, "O": 18.97, "Si": 36.66}, "how_its_cells_were_made": "The learned potential PET-MAD-S 1.6 cooled 6 melts of about 99 atoms (starting temperature 3700 to 4100 K) at 100 to 110 K/ps, with its pressure corrected to DFT's, to 45% of their starting temperature, and then to 300 K in a few ps. VASP, in r²SCAN+rVV10 without spin, then relaxed each glass's atoms and volume at 0 K. Springs kept the hot anions from pairing. So fast a quench leaves more disorder than a real glass has, and the composition may really crystallise or unmix.", "cell": "Number 1 of 6. One cell's values scatter about the glass's.", "atoms_in_the_cell": {"B": 4, "N": 40, "O": 18, "Si": 36}, "structure": {"method": "A learned potential's quench, last relaxed in r²SCAN+rVV10 by our DFT code.", "cubic_cell_side_angstrom": 10.436, "positions_angstrom": {"B": [[7.82, 8.51, 3.48], [3.21, 3.17, 0.09], [3.23, 10.24, 6.8], [8.73, 7.25, 1.31]], "N": [[6.24, 7.94, 6.64], [10.01, 4.36, 8.03], [5.41, 6.26, 3.14], [3.04, 6.78, 1.8], [8.57, 1.64, 2.97], [0.53, 1.27, 7.55], [8.95, 9.21, 3.92], [4.1, 3.66, 3.37], [0.81, 5.39, 0.83], [8.45, 2.55, 7.51], [4.64, 3.01, 0.16], [7.41, 4.08, 9.78], [1.19, 8.32, 3.44], [2.32, 4.92, 7.14], [4.97, 8.8, 9.1], [7.62, 4.53, 2.34], [5.89, 0.3, 10.43], [3.4, 7.36, 6.91], [0.53, 8.57, 6.12], [3.54, 0.37, 0.85], [2.56, 0.62, 5.81], [4.77, 5.04, 5.73], [6.52, 8.98, 4.08], [9.63, 3.21, 1.01], [5.07, 8.45, 1.51], [7.91, 7.38, 2.5], [7.21, 5.11, 7.18], [7.5, 0.63, 5.45], [5.4, 5.73, 0.42], [0.57, 2.89, 5.81], [0.77, 6.99, 7.98], [4.55, 9.77, 6.49], [0.02, 0.42, 4.75], [1.13, 3.84, 3.22], [2.24, 2.79, 1.19], [2.35, 9.62, 7.87], [2.94, 6.08, 4.41], [4.85, 4.6, 8.41], [6.77, 0.1, 7.64], [10.06, 9.33, 8.73]], "O": [[0.58, 0.95, 1.87], [1.3, 0.65, 9.96], [2.65, 1.44, 3.35], [3.86, 9.58, 3.69], [4.85, 1.37, 4.68], [8.97, 0.47, 0.37], [5.64, 1.66, 2.27], [2.92, 6.19, 9.57], [9.49, 8.32, 0.86], [8.69, 7.31, 7.01], [2.53, 3.66, 9.47], [6.64, 3.17, 4.25], [7.63, 8.9, 9.65], [5.97, 2.67, 6.87], [9.09, 3.96, 4.38], [0.33, 5.48, 5.58], [7.49, 6.22, 4.8], [8.74, 6.09, 0.57]], "Si": [[9.08, 9.39, 10.15], [3.19, 4.86, 8.59], [8.24, 4.15, 8.19], [5.66, 4.41, 9.95], [0.97, 1.23, 5.87], [0.66, 5.45, 7.23], [9.97, 8.11, 7.48], [0.23, 4.1, 4.7], [2.58, 3.0, 2.95], [8.77, 0.46, 4.31], [8.04, 3.24, 3.4], [4.41, 5.22, 4.05], [9.5, 1.51, 1.51], [5.0, 1.47, 0.78], [1.88, 8.1, 7.18], [4.61, 9.53, 0.21], [2.15, 6.16, 0.52], [5.34, 2.47, 3.63], [0.96, 10.43, 8.53], [1.93, 1.0, 0.95], [6.37, 9.7, 6.02], [7.34, 6.64, 6.39], [5.21, 8.93, 3.12], [6.43, 9.83, 9.1], [10.14, 2.75, 7.33], [2.22, 7.13, 3.29], [4.75, 8.32, 7.44], [4.83, 6.71, 1.55], [7.21, 1.56, 6.9], [7.15, 6.02, 3.21], [0.17, 9.11, 4.51], [8.34, 4.51, 0.77], [3.3, 5.88, 6.1], [0.69, 3.91, 1.49], [3.49, 0.55, 4.44], [5.7, 4.27, 6.96]]}}, "density": {"method": "The volume that VASP's r²SCAN+rVV10 gave after the learned potential's quench.", "known_error": "It was 4% from the measured density (root mean square) in 45 oxide glasses and dense films.", "g_per_cm3": 2.78}, "thermal_conductivity": {"method": "Calculated by the harmonic theory of Allen and Feldman, in r²SCAN+rVV10 without spin, by our plane-wave PAW DFT code. That relaxed the cell's atoms again at its volume, to 0.003 eV/Å, and found its force constants by perturbation theory, at 500 eV and Γ. They were interpolated to 4×4×4 wavevectors, with the long-ranged forces of the Born charges. A mode's diffusivity sums its couplings to the others by the heat flux, and we gave that sum's delta function a Gaussian's standard deviation of 1.8 meV, which is four spacings of the lower half of the modes. The modes have Bose–Einstein statistics, and the structure is frozen at every temperature. Anharmonicity, the long free paths of sound waves, any electrons' heat and a film's interfaces are left out.", "known_error": "It usually reads low, and it failed its check on films. For about 55 bulk oxide glasses at room temperature, it gave a median 0.8 of the measured value, and 0.65 to 1.1 for eight in ten. About a quarter of those were measured as diffusivities, which we multiplied by our own heat capacities. For 19 oxide and nitride films the median was 0.8 too, but that range was 0.5 to 1.6, and it predicted the changes between one laboratory's films no better than assuming none. In–Zn and In–Ga–Zn oxides read 0.45 to 0.75, and no oxide of Hf or Zr could be checked. Other temperatures are nearly unchecked, and the cold values can be much lower still, as Si₃N₄'s was at 100 K.", "cautions": ["Some of these results are doubtful; see the notes after them."], "at_300_k_w_per_m_k": 1.25, "along_x_y_and_z_at_300_k_w_per_m_k": [1.35, 1.21, 1.18], "by_temperature_w_per_m_k": {"100 K": 0.481, "150 K": 0.76, "200 K": 0.97, "250 K": 1.13, "300 K": 1.25, "400 K": 1.41, "500 K": 1.51, "600 K": 1.57}, "notes_on_the_results": {"cautions": ["In this cell, halving or doubling the Gaussian changes the value at 100 K by 11%."]}}, "dielectric_response": {"method": "Perturbation theory in r²SCAN+rVV10 by our DFT code, on a shifted 2×2×2 mesh, with the ions' part from the harmonic modes at Γ. One soft mode can dominate that part in a cell.", "known_error": "These weren't themselves checked against measurements. In 356 oxide cells both constants were a median 2% above those of a method in VASP, whose static constant erred by about 25% against measured oxides. That one was 1.6 to 1.8 times too high for five of nine films with much La or Zr, and only 0.4 to 0.6 of the four highest measured constants, those of Nb₂O₅, SrTa₂O₆, LaLuO₃ and a bismuth borate.", "electronic_dielectric_constant": 3.48, "static_dielectric_constant": 6.98, "mean_born_charges_e": {"B": 2.09, "N": -2.28, "O": -1.9, "Si": 3.25}}, "run_times": ["r²SCAN+rVV10 relaxation, perturbation theory with a field and Allen–Feldman sums in our DFT code (98 atoms): 332 s on 16 vCPUs (AMD EPYC)."]}